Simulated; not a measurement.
{"material": "amorphous Dy₀.₉Si₀.₁O₁.₅₅ on GaN", "family": "amorphous insulators on GaN and silicon carbide", "design": {"channel": "GaN", "host": "Dy", "guest": "Si", "share": 0.1, "nitrogen": 0}, "what": "band alignment of amorphous Dy₀.₉Si₀.₁O₁.₅₅ on GaN(0001)", "method": "The line-up is the mean of 10 stacks in r²SCAN, and the insulator's edges are the median of 6 vibrating cells in dielectric-dependent PBE0. All were quenched with the learned potential PET-MAD. The channel's edges are HSE06's, with spin–orbit coupling. The code is our DFT code, but for the channel's lattice and spin–orbit shift and the permittivity, which are VASP's. The interfaces are abrupt, with no interlayer. A stack has a gap if r²SCAN gives it over 0.3 eV at its one k-point. The others are averaged in, and the barriers are unsound if they are the majority. The optical permittivity is from r²SCAN in VASP.", "check_against_measurements": {"summary": "Barriers for holes were compared with 18 photoemission values from three groups, mostly of simple oxides on GaN. A change of insulator within one group's values was 0.63 eV off, against 1.03 eV for predicting no change, but among the metal oxides alone it was hardly better than predicting no change. Barriers for electrons failed the same check (1.6 eV off, no better than no change), and oxynitrides, the interface's own dipole and the other properties are unchecked.", "properties": {"barrier for holes": {"bar": "missed, with an error in a change of 0.63 eV, where 0.5 was allowed and predicting no change gives 1.03", "least_change_taken_as_resolved": "0.65 eV"}}, "failed": {"barrier for electrons": "an error in a change of 1.63 eV, against a bar of 0.50 and 1.60 for predicting no change"}}, "known_limit": "Against 12 measured cases on GaN and SiC, ten of this method's conduction edges were within about 0.8 eV, as often high as low. MgO's was about 3 eV too low, and that of an oxide of Al and Ti 1.5 eV too high. So a change in the barrier for electrons between insulators was no better than predicting none. Where our DFT code holds a lanthanide's 4f shell in the core, it uses pslibrary's PAW files with an added f projector. That projector was set by agreement with VASP, so a repeat in VASP isn't wholly independent.", "caveats": ["The learned potential treated Dy as Y. DFT has Dy with its 4f shell in the core, so the edges leave out any 4f levels.", "By our own rule, a cell is partly crystallised if its cations' strongest Bragg peak is over half a perfect crystal's. Glassy ones have 0.15 to 0.4 of it, and some lie between.", "The hybrid's gaps of these glasses can miss those of real films by about 2 eV either way. Silica's is 9.9 eV against a measured 8.9 (Afanas'ev and Stesmans, 2000), and MgO's barriers on GaN are 2.3 eV for holes and 0.1 for electrons, against a measured 1.2 and 2.8 (Supardan and colleagues, 2019)."], "percent_of_stacks_with_a_gap": 100.0, "channel_gap_ev": 3.154, "values": {"electron_barrier_ev": 1.385, "hole_barrier_ev": 1.086, "insulator_gap_ev": 5.625, "density_g_cm3": 7.608, "optical_permittivity": 3.649}, "standard_errors_of_sampling": {"electron_barrier_ev": 0.119, "hole_barrier_ev": 0.12, "insulator_gap_ev": 0.075, "density_g_cm3": 0.041, "optical_permittivity": 0.013}, "partly_crystallised_but_counted_with_the_rest": {"stacks": "1 of 10", "cells_of_the_glass": "0 of 6"}, "definitions": "The barrier for holes is the channel's valence edge less the insulator's, and that for electrons is the insulator's conduction edge less the channel's. By our own rule, the glass's valence edge passes over one filled level for every 20 anions, which in oxides usually puts it 0.2 to 0.7 eV under the highest, and with nitrogen can put it further. Its conduction edge passes over up to as many empty levels that are spread over fewer than ten atoms.", "run_times": ["r²SCAN and HSE06 on the channel's crystal in our DFT code (4 atoms): 11 s on 16 vCPUs (Intel Xeon).", "melt, quench and vibrations of the glass with PET-MAD, 6 runs (102 atoms): 1,871 to 2,344 s each on 4 vCPUs (AMD EPYC, Intel Xeon).", "r²SCAN relaxation of the glass in our DFT code, 6 runs (102 atoms): 235 to 372 s each on 16 vCPUs (AMD EPYC, Intel Xeon).", "levels of the glass in our DFT code, once with HSE06 and twice with dielectric-dependent PBE0, 6 runs (102 atoms): 291 to 630 s each on 16 vCPUs (AMD EPYC, Intel Xeon).", "melt and quench of the insulator on the channel with PET-MAD, 10 runs (279 atoms): 554 to 1,797 s each on 16 vCPUs (AMD EPYC, Intel Xeon).", "r²SCAN relaxation of the stack in our DFT code, 10 runs (369 atoms): 335 to 1,043 s each on 16 vCPUs (Intel Xeon)."]}